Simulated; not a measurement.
{"film": "amorphous Ga–Zn oxide (Ga:Zn = 1:1)", "defect": "an oxygen vacancy", "series": "Oxygen vacancies in amorphous Ga–Zn oxide (Ga:Zn = 1:1), from site to site", "method": "Plane-wave PAW DFT in our DFT code, at the one k-point (¼, ¼, ¼) and at the film's own fixed lattice. r²SCAN found the structures, with the middle of a smooth cutoff at 330 eV in the searches and then at 540 eV. HSE06, DD-PBE0 and HISS are single points at those structures, at 510 eV. DD-PBE0 has 1/ε∞ = 0.306 of exact exchange, by the film's calculated ε∞, and HISS is a double range-separated hybrid. An even number of electrons was relaxed without spin, and then tested for a lower magnetic state in r²SCAN, but in the hybrids only at saddles with a narrow gap. \"HSE06, relaxed\" is no single point, but has each structure converged again in HSE06. At each charge DFT relaxed starting structures about the site, and for a full shell that stayed there a learned potential proposed more. The lowest form at the site was taken, which needn't be the lowest in the cell. Where hops were searched, it then settled, step by step, into any lower minimum that it reaches with its electrons kept, either over less than 0.2 eV or, if that minimum is no hop away, by a way no higher than its lowest hop. Values are for the settled form unless they say otherwise. A vacancy lies at that O site of the perfect film which is left over when all O are matched to those by the least movement, so it can move while trapped electrons stay on some of the same metals. An ionised one often settles at another site, and its main level then includes that move. Annealing, which wasn't done, would let an ionised one find lower sites and the glass close up further about it, and so raise its levels. A formation energy has the Fermi level at the conduction edge, counts O from ½O₂ and H from ½H₂ at rest, and has Kumagai and Oba's correction for a charge's images. A level (q/q′) is the Fermi level at which those charges tie. Levels are counted from the same method's conduction edge in the perfect cell, with its atoms at rest, so a negative one is in the gap and a positive one in the band. That edge is at Γ, from a 2×2×2 mesh. Electrons that spread over more than a quarter of the atoms are the band's, and give no value. Atoms' shares and charges, lengths and harmonic wavenumbers are r²SCAN's. A free energy adds the ideal gas and three modes for each atom that comes or goes, and no other change in the film's vibrations or edges. To see whether the glass itself had relaxed, each full shell's form was undone, with any missing O put back in the best of up to 25 holes. A form one hop away wasn't, and may include such a gain. It's the end of one of the lowest few hops, and others may end lower. In, Ga and Zn count as bonded to O within 2.65, 2.35 and 2.5 Å, and to H within 2.45, 2.2 and 2.25. A bond to O is broken or made if it passes that by 0.15 Å on both sides. Coordinates are in Å from the O, the vacant site, the H or the middle of two H.", "film's_making": "The film is modelled by 8 cubic, periodic and stoichiometric cells of 162 atoms, with no surface and no hydrogen of their own. A learned potential cooled each from a melt, at 10 K/ps from 1,900 to 700 K, at no pressure. r²SCAN relaxed the cells to zero pressure, though a cube keeps a shear stress of about 1 GPa, and aged them: it put a vacancy (neutral, and +2) or a proton at each O, or a hydride beside each metal atom, relaxed, undid that and relaxed again, and kept any form that was over 0.04 eV lower with no O–O or metal–metal bond. A wider search can still find lower ones. A sputtered or ALD film isn't made so, and its structure may differ.", "known_errors": "At 34 sites r²SCAN's search was repeated with twice the effort and another seed. Of their 60 forms, 49 kept their energy within 0.05 eV. Seven came out lower, by up to 0.4 eV (about 30% of r²SCAN's gap), and four higher, by up to 0.75. Forms in five compositions were relaxed again in cells eight times as large, in r²SCAN at the lower cutoff and with no new search. Some bare vacancies then gave their electrons to the band, and fell by 0.4 to 1.5 eV (30% of r²SCAN's gap or more), so the small cell can hold forms that a film wouldn't. They were all three neutral ones whose filled level lay within 0.3 eV of the conduction edge, three of 13 from there to 0.7, and seven of nine at +1 within 0.6, but none of 13 deeper forms. With electrons kept at the defect, 39 levels moved by 0.05 eV (root mean square; 4% of that gap), and 81 formation energies by 0.06, but 20 others, in which more than five atoms move over 0.5 Å, by 0.18 (15%). At the same structures, 16 r²SCAN levels differed in VASP by 0.04 eV, and 40 formation energies by 0.07 (root mean squares; 3 and 5% of the gap). From each method's conduction edge, 29 levels lay on average 0.57 eV higher in r²SCAN than in the RPA with G₀W₀'s edge, and 0.40 higher in HSE06 (19 and 14% of G₀W₀'s gap). DD-PBE0's and HISS's differed from the RPA's by 2 and 5% of it (root mean squares), though their gaps are 17% wider. Where the ionised vacancy barely stays at its site, how far it settles depends on the search. ", "lab_check": "We found no measured thermodynamic level or formation energy of this defect in an amorphous film, so those and their trends with composition are unchecked. In crystalline ZnO, each method makes the vacancy deep, with no stable +1 charge, as is observed. Its filled level's depth there was 32% (1.0 eV) less than its absorption peak's energy in HSE06, which misses our bar of 0.8 eV, and 9 to 11% less in DD-PBE0 and HISS. With no bar set, 53 neutral vacancies' filled levels in amorphous InGaZnO₄ were compared with the mean optical depths of states in two sorts of transistor, which were put down to vacancies only by comparison with DFT. On average HSE06's were 17 and 31% too shallow, DD-PBE0's 36 and 13% too deep, and HISS's within 15%. HSE06's gap of amorphous InGaZnO₄ is 21% under measured ones, and DD-PBE0's and HISS's are 8 to 9% over.", "cell": {"atoms": "Ga36 Zn36 O90", "side_Å": 12.53, "film's_density_g/cm³": 5.17}, "site": "cell 2, site 155 (GaZn2), an O that was chosen at random, apart from its cell's others", "that_O_in_the_perfect_film": {"its_metals_(and_how_many_O_each_has)": "Ga at 1.76 Å (4 O), Zn at 1.89 Å (4 O), Zn at 1.97 Å (5 O)", "Bader_charge_e": -1.29, "electron's_potential_energy_over_the_mean_at_O_eV": 0.39, "atoms_within_3.5_Å_xyz": "O 0.00 0.00 0.00; Ga 0.30 1.03 -1.40; Zn 1.61 -0.82 0.53; Zn -1.83 -0.07 0.74; O -1.83 1.97 0.83; O -1.47 -1.83 1.61; O -1.19 1.40 -2.40; Ga -0.22 2.89 0.88; O 1.86 0.69 -2.31; O 0.41 2.92 -0.93; O 1.34 -2.05 2.06; O 3.13 0.40 0.55; O 2.63 -1.83 -0.87; O 1.37 2.53 1.76; O 0.37 -3.43 -0.11"}, "cell's_gap_eV": {"r²SCAN": 1.89, "HSE06": 3.14, "DD-PBE0": 4.41, "HISS": 4.07, "HSE06, relaxed": 3.17}, "calculated_static_permittivity_in_the_correction": 10.8, "charges": [{"charge": "+2", "starting_structures": "29, of which 5 went to another place or bonding", "film's_change": {"furthest_move": "O by 1.52 Å", "move_over_0.5_Å": "6 O, 4 Zn and 2 Ga", "bonds_broken": "2 Ga–O and 2 Zn–O", "bonds_made": "5 Ga–O and 5 Zn–O"}, "atoms_within_3.5_Å_xyz": "O 1.24 0.02 -1.10; Ga 0.07 1.33 -1.20; O -1.22 1.63 0.26; Zn 1.89 -0.80 0.55; Zn -2.04 -0.04 0.86; O -1.28 -1.54 1.73; O 1.25 -2.05 1.88; Ga 0.05 3.03 0.95; O 1.49 2.31 1.77; O -0.73 1.59 -2.77; O 0.45 3.14 -0.87; O 0.49 -3.39 -0.32; Zn 2.29 -1.00 -2.43; Ga -0.37 -3.18 1.38", "formation_energy_eV": {"r²SCAN": 4.56, "HSE06": 4.99, "DD-PBE0": 6.17, "HISS": 6.32, "HSE06, relaxed": 5.02}, "of_which_the_images'_correction_in_r²SCAN_eV": 0.47, "a_lower_form_one_hop_away": {"hop": "the vacancy moves", "barrier_in_r²SCAN_eV": 0.92, "formation_energy_eV": {"r²SCAN": 4.51, "HSE06": 4.91, "DD-PBE0": 6.04, "HISS": 5.99, "HSE06, relaxed": 4.91}}}, {"charge": "+1", "starting_structures": "3, of which 1 gave electrons to the conduction band", "trapped_electrons": {"of_the_highest_filled_level": "Ga with 3 O has 25% (and gains 0.54 e), Zn with 3 O has 13% (and gains 0.20 e)", "closest_of_those_metals": "Ga–Zn at 2.68 Å, against 2.98 in the perfect film"}, "film's_change": {"furthest_move": "O by 0.68 Å", "move_over_0.5_Å": "1 O and 1 Zn", "bonds_made": "1 Ga–O and 1 Zn–O"}, "trapped_electrons'_Kohn–Sham_level_eV": {"r²SCAN": -1.85, "HSE06": -2.75, "DD-PBE0": -3.95, "HISS": -3.57, "HSE06, relaxed": -2.61}, "formation_energy_eV": {"r²SCAN": 4.3, "HSE06": 4.52, "DD-PBE0": 5.19, "HISS": 5.4, "HSE06, relaxed": 4.53}, "of_which_the_images'_correction_in_r²SCAN_eV": 0.13}, {"charge": "0", "starting_structures": "34", "trapped_electrons": {"of_the_highest_filled_level": "Ga with 3 O has 24% (and gains 0.84 e), Zn with 3 O has 17% (and gains 0.34 e)", "closest_of_those_metals": "Ga–Zn at 2.39 Å, against 2.98 in the perfect film"}, "film's_change": {"furthest_move": "O by 0.68 Å", "move_over_0.5_Å": "1 O and 1 Zn", "bonds_made": "1 Ga–O and 1 Zn–O"}, "atoms_within_3.5_Å_xyz": "Ga 0.30 0.80 -1.17; Zn 1.40 -0.65 0.38; Zn -2.03 0.04 0.84; O -1.35 -1.52 1.70; O -1.72 1.94 0.77; O -1.12 1.29 -2.28; O 1.23 -2.00 1.83; O 0.46 2.89 -0.90; O 1.81 0.75 -2.38; Ga -0.17 2.96 0.87; O 3.08 0.41 0.64; O 2.65 -1.73 -0.88; O 0.41 -3.41 -0.29; O 1.40 2.59 1.79; Ga -0.42 -3.16 1.42", "trapped_electrons'_Kohn–Sham_level_eV": {"r²SCAN": -1.32, "HSE06": -2.1, "DD-PBE0": -3.24, "HISS": -2.77, "HSE06, relaxed": -2.06}, "formation_energy_eV": {"r²SCAN": 3.12, "HSE06": 3.0, "DD-PBE0": 3.15, "HISS": 3.52, "HSE06, relaxed": 3.0}}], "level_(+2/0)_from_the_conduction_edge_eV": {"r²SCAN": -0.72, "HSE06": -0.99, "DD-PBE0": -1.51, "HISS": -1.4, "HSE06, relaxed": -1.01}, "that_level_with_the_lower_forms_one_hop_away_eV": {"r²SCAN": -0.7, "HSE06": -0.96, "DD-PBE0": -1.45, "HISS": -1.24, "HSE06, relaxed": -0.96}, "stable_charge_at_the_conduction_edge,_before_any_hop": {"r²SCAN": "0", "HSE06": "0", "DD-PBE0": "0", "HISS": "0", "HSE06, relaxed": "0"}, "those_methods_agree_on_it": true, "levels_with_every_charge_at_the_chosen_site_eV": {"(+2/+1)": {"r²SCAN": -0.26, "HSE06": -0.47, "DD-PBE0": -0.98, "HISS": -0.91, "HSE06, relaxed": -0.49}, "(+1/0)": {"r²SCAN": -1.17, "HSE06": -1.52, "DD-PBE0": -2.04, "HISS": -1.89, "HSE06, relaxed": -1.53}}, "correlation_energy_U_there,_the_second_electron's_level_less_the_first's_eV": {"r²SCAN": -0.91, "HSE06": -1.06, "DD-PBE0": -1.06, "HISS": -0.98, "HSE06, relaxed": -1.04}, "note_on_the_runs": "A run of rough relaxations has up to four, with the time of all and the steps of the longest.", "run_times": ["rough r²SCAN relaxations of a search, in our DFT code, 36 runs (161 to 162 atoms): 101 to 1,422 s each on 4 vCPUs (AMD EPYC, Intel Xeon).", "relaxations with a learned potential, and not DFT, 2 runs (161 atoms): 4 to 5 s each on one shared H100.", "r²SCAN relaxation and single point, in our DFT code, 4 runs (161 to 162 atoms): 229 to 1,377 s each on 8 vCPUs (AMD EPYC, Intel Xeon).", "single points in HSE06, DD-PBE0, HISS, with the search for lower states, in our DFT code, 4 runs (161 to 162 atoms): 44 to 112 s each on one H100.", "HSE06 relaxation and single point, in our DFT code, 4 runs (161 to 162 atoms): 22 to 39 s each on one H100.", "the molecule O₂ in each method, in our DFT code (2 atoms): 79 s on one H200.", "r²SCAN force constants by finite differences, in our DFT code (162 atoms): 449 s on 8 vCPUs (Intel Xeon).", "single points in r²SCAN, HSE06, DD-PBE0, HISS, with the search for lower states, in our DFT code (162 atoms): 104 s on one H100.", "single points in HSE06, with the search for lower states, in our DFT code (162 atoms): 36 s on one H100."]}